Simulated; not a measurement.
{"formula": "Li7TaO6", "space_group": "R3", "property": "Bader charges", "method": {"name": "r²SCAN, with Bader's analysis of the density", "program": "our DFT code", "known_error": "In our tests on over 100 crystals, our DFT code's and VASP's mean charges of an element differed by 0.01 e in the median, and by about 0.3 e at most, in perchlorates, where our DFT code's match a calculation with all the electrons."}, "notes": ["A Bader charge is not an oxidation state: in a salt it's usually smaller, and in an alloy it also counts how the atoms share the space.", "Our own script averages the atoms' charges, and gives any maximum of the density on a bond between two like atoms of a non-metal or metalloid to those atoms.", "The values leave out spin–orbit coupling.", "The remaining notes are on the crystal's structure and ground state.", "In a wide-gap oxide of Ti, V, Nb, Ta, Mo or W, the gap in r²SCAN is typically 0 to 15% below the measured edge of absorption, by our tests."], "values": {"mean_charges_e": {"Li": 0.88, "Ta": 2.96, "O": -1.52}, "mean_basin_volumes_Å3": {"Li": 2.9, "Ta": 9.0, "O": 16.4}}, "structure": {"cell": {"a": 5.516, "c": 14.576}, "sites": [["Li", "3a", 0, 0, 0], ["Li", "9b", 0.0061, 0.3893, 0.4619], ["Li", "9b", 0.0161, 0.729, 0.5641], ["Ta", "3a", 0, 0, 0.3476], ["O", "9b", 0.0487, 0.6766, 0.095], ["O", "9b", 0.0556, 0.3538, 0.9322]], "relaxed_in": "r²SCAN", "starting_structure": "a calculated one from the Materials Project"}, "ground_state": {"method": "r²SCAN", "program": "our DFT code", "energy_above_hull_meV_per_atom": 35, "magnetic_order": "none"}, "run_times": {"this_property": ["Our DFT code, r²SCAN single point with Bader charges (14 atoms, 7×7×7 k-mesh): 11 s on 4 vCPUs (AMD EPYC)."]}}